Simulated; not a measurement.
{"formula": "Ba3Bi2ThO9", "space_group": "P-3m1", "property": "relaxed structure and formation energy", "method": {"name": "r²SCAN", "program": "our DFT code", "known_error": "On oxides and halides in our tests, it missed measured formation enthalpies by 0.07 eV per atom and volumes by 1% on average. Its competing phases and elements may have used any of our builds. Put on one zero, their energies agreed within 0.13 meV per atom in nine of ten, but about one magnetic run in fifty ended in another state."}, "notes": ["A learned potential took the relaxation's first steps, and DFT finished it. No distortion of lower symmetry was looked for, except any that an order of spins or orbitals brings, so the crystal may be unstable against one.", "The values with spin–orbit coupling rest on a further run, with no atom moved. All the others leave it out. In our tests on ThN and ThTe, the coupling raised the formation energy by 0.01 eV per atom in our DFT code, but by 0.06 and 0.03 in VASP.", "The hull is built from a list of measured and predicted phases of these elements, in the same method. Most of those were relaxed by a learned potential and then loosely by DFT, which in a few left the potential's cell as it was.", "In our tests the cohesive energies of Th to Cm missed by up to 1 eV per atom.", "Without spin–orbit coupling, which lowers free atoms of Tl, Pb, Bi and Po, the cohesive energy is too high.", "The states at the Fermi level are averaged over about 0.1 eV.", "A label such as Ba1 counts that element's sites, in the structure's order.", "The formation energy is relative to bcc Ba, rhombohedral Bi, fcc Th and O₂ molecules.", "Our list of phases has no other structure of this formula, so none was compared.", "Thorium has no stable isotope, so this crystal is radioactive."], "caution": "Some of these results are doubtful; see the notes after them.", "structure": {"cell": {"a": 6.268, "c": 7.704}, "sites": [["Ba", "1a", 0, 0, 0], ["Ba", "2d", "1/3", "2/3", 0.3135], ["Bi", "2d", "1/3", "2/3", 0.8345], ["Th", "1b", 0, 0, 0.5], ["O", "3e", 0.5, 0, 0], ["O", "6i", 0.1696, 0.8304, 0.671]], "relaxed_in": "r²SCAN", "before_relaxation": {"source": "a calculated one from the Alexandria database", "space_group": "P-3m1", "cell": {"a": 6.332, "c": 7.787}, "sites": [["Ba", "1a", 0, 0, 0], ["Ba", "2d", "1/3", "2/3", 0.3112], ["Bi", "2d", "1/3", "2/3", 0.8331], ["Th", "1b", 0, 0, 0.5], ["O", "3e", 0.5, 0, 0], ["O", "6i", 0.1684, 0.8316, 0.67]]}}, "values": {"formation_energy_eV_per_atom": -2.499, "energy_above_hull_meV_per_atom": 55, "cohesive_energy_eV_per_atom": 5.31, "band_gap_eV": 0.0, "states_at_fermi_level_per_eV_per_atom": 0.03, "unenhanced_sommerfeld_coefficient_mJ_per_K2_per_mol_of_atoms": 0.06, "density_g_per_cm3": 7.64, "volume_Å3_per_atom": 17.47, "magnetic_order": "none", "formation_energy_with_spin_orbit_eV_per_atom": -2.436, "band_gap_with_spin_orbit_eV": 0.0, "states_at_fermi_level_with_spin_orbit_per_eV_per_atom": 0.03, "dimensions_of_bonding": 3, "is_polar": false, "nearest_neighbours_Å": {"Bi–O": 2.18, "Th–O": 2.26, "Ba–O": 3.02}, "neighbours": {"Ba1": "12 O at 3.13 Å [BaO₁₂ cuboctahedron]", "Ba2": "12 O (3 at 3.02, 6 at 3.14 and 3 at 3.28 Å) [BaO₁₂ cuboctahedron]", "Bi": "6 O (3 at 2.18 and 3 at 2.21 Å) [BiO₆ octahedron]", "Th": "6 O at 2.26 Å [ThO₆ octahedron]", "O1": "2 Bi at 2.21 Å (180° apart) and 4 Ba (2 at 3.02 and 2 at 3.13 Å)", "O2": "1 Bi at 2.18 Å, 1 Th at 2.26 Å and 4 Ba (1 at 3.13, 2 at 3.14 and 1 at 3.28 Å)"}, "shortest_distances_of_other_pairs_Å": {"Ba–Bi": 3.69, "Ba–Th": 3.85}, "lowest_mixture_of_other_formulas": [{"formula": "Ba3Bi2O7", "space_group": "P2_1/m", "share_of_atoms": 0.8, "formation_energy_eV_per_atom": -2.144, "structure_is_by_analogy": true}, {"formula": "ThO2", "space_group": "Fm-3m", "share_of_atoms": 0.2, "formation_energy_eV_per_atom": -4.194, "structure_is_from": "the Materials Project"}], "energy_above_that_mixture_meV_per_atom": 55}, "notes_on_the_results": {"notes": ["Through its 12 O, Ba1 shares faces with 6 Ba, 6 Bi and 2 Th, and corners with 12 Ba. Through its 12 O, Ba2 shares faces with 6 Ba, 5 Bi and 3 Th, and corners with 12 Ba. Through its 6 O, Bi shares faces with 8 Ba, and corners with 3 Bi (Bi–O–Bi 180°) and 3 Th. Through its 6 O, Th shares faces with 8 Ba, and corners with 6 Bi.", "No moments survive from a start with parallel spins.", "It has no gap, as the valence and conduction bands overlap, by at least 0.34 eV.", "With spin–orbit coupling it has no gap, as the valence and conduction bands overlap by at least 0.27 eV. Without it there is none, as they overlap by at least 0.34 eV. The two overlaps come from different k-points, so a change in them needn't all be the coupling's.", "Its bands, in r²SCAN, touch or overlap only slightly, and that functional can close a real gap."]}, "run_times": {"relaxation_and_ground_state": ["The learned potential PET-MAD, first guess at the structure, which DFT may not use (15 atoms): 9 s on 4 vCPUs (AMD EPYC).", "Our DFT code, r²SCAN single point, 3 runs (15 atoms): from 9 s (100 k-points, spin-polarised, light settings) to 20 s (36 k-points, spin-polarised) on 4 vCPUs, summing to 40 s.", "Our DFT code, r²SCAN single point (15 atoms, 448 k-points): 8 s on 16 vCPUs (AMD EPYC).", "Our DFT code, r²SCAN relaxation (15 atoms, 144 k-points, 6 steps): 18 s on 16 vCPUs (Intel Xeon).", "Our DFT code, r²SCAN single point with band energies, 2 runs (15 atoms, 240 k-points): 23 s (bands at 118 k-points) and 25 s (bands at 361 k-points) on 16 vCPUs (Intel Xeon).", "Our DFT code, r²SCAN single point with band energies (15 atoms, 240 k-points, bands at 8 k-points): 25 s on 4 vCPUs (Intel Xeon).", "Our DFT code, r²SCAN single point with density of states (15 atoms, 100 k-points, 800-point k-mesh for the density of states): 8 s on 16 vCPUs (Intel Xeon).", "Our DFT code, r²SCAN+SOC single point with density of states (15 atoms, 100 k-points, 800-point k-mesh for the density of states): 2.2 min on 16 vCPUs (Intel Xeon).", "Our DFT code, r²SCAN+SOC single point with band energies (15 atoms, 100 k-points, bands at 11 k-points): 14 s on 16 vCPUs (Intel Xeon).", "Together these used 66 vCPU-minutes."]}}